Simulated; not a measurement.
{"formula": "CsRb2AuO", "space_group": "P4/mmm", "property": "orbital make-up of the electronic states", "method": {"name": "r²SCAN+rVV10, with Löwdin's projections of the states", "program": "our DFT code", "known_error": "In our tests on 61 crystals, our DFT code and VASP agreed within 0.05 eV on a centre and 1 point on a share nine times in ten, but another choice of orbitals often changes a share by 10 to 60% of itself, and typically moves a centre by 0.1 eV, or by 0.3 for an early metal's d and 0.7 for a metal's p."}, "notes": ["Our DFT code projects the states on free atoms' orbitals, made orthogonal by Löwdin's method, and our own script averages over energy, so counts and shares are approximate.", "A shell's centre is the mean energy of the middle 80% of its filled states, over all its element's atoms, and its marks are the means around their 10% and 90% points. Its count includes its share of the bonds, so a formally empty shell has one too.", "What a shell has below the lowest energy that is counted, as in the 2s bands of N, O and F, is left out, so its count can be short.", "Energies are from the Fermi level, and states are counted down to −12 eV, or −17 for Cs 5p and Rb 4p. A shell may have gaps between its marks, so its centre is a mean and needn't be a level. Weight in a distant band can pull a mark far out, and the centre too.", "Densities of states are of both spins, and are converged to about 5%, except beside narrow peaks and in dips. Those at the Fermi level are averaged over about 0.1 eV, so beside a steep edge they take in its tail.", "The empty d shells of Cs and Rb aren't projected on, though those of Ca, Sr and Ba are. So the other atoms' figures take in part of that weight, and can read up to about a fifth higher than they would beside one of those three.", "The rest of the states lies in shells that aren't named, such as most elements' outer s, or in no orbital, as between the atoms. Most metals' empty p shells aren't projected on, so their neighbours' counts and shares take in part of that weight.", "These states are calculated without spin–orbit coupling, which would split Au 5d, Cs 5p and Rb 4p."], "caution": "The crystal's structure or ground state is in some doubt; see the notes after the results.", "structure": {"cell": {"a": 5.458, "c": 5.707}, "sites": [["Cs", "1a", 0, 0, 0], ["Rb", "2e", 0, 0.5, 0.5], ["Au", "1c", 0.5, 0.5, 0], ["O", "1b", 0, 0, 0.5]], "relaxed_in": "r²SCAN+rVV10", "starting_structure": "a calculated one from the Alexandria database"}, "values": {"filled_shells": {"Cs 5p": {"electrons_per_atom": 5.9, "centre_eV": -9.41, "lower_mark_eV": -9.6, "upper_mark_eV": -8.8}, "Rb 4p": {"electrons_per_atom": 6.0, "centre_eV": -12.01, "lower_mark_eV": -12.3, "upper_mark_eV": -11.5}, "Au 5d": {"electrons_per_atom": 9.9, "centre_eV": -3.96, "lower_mark_eV": -4.0, "upper_mark_eV": -3.9}, "O 2p": {"electrons_per_atom": 5.4, "centre_eV": -0.8, "lower_mark_eV": -1.3, "upper_mark_eV": -0.3}}, "states_at_the_fermi_level_per_eV_per_atom": 0.14, "mean_states_per_eV_per_atom_in_ranges_from_the_fermi_level": {"−1.5 to 0 eV": 0.8, "−0.3 to 0 eV": 0.4, "0 to 0.3 eV": 0.079, "0 to 1.5 eV": 0.39}, "shares_at_the_fermi_level_percent": {"O 2p": 83, "the rest": 17}, "states_at_the_fermi_level_per_eV_per_atom_of_its_element": {"Au 5d": 0.0, "O 2p": 0.6}}, "ground_state": {"method": "r²SCAN+rVV10", "program": "our DFT code", "energy_above_hull_meV_per_atom": 56, "magnetic_order": "none"}, "notes_on_the_results": {"notes": ["Within 1.5 eV of the Fermi level the density of states, per eV and atom and averaged over about 0.1 eV, is highest (1.29) at −1.20 eV. It stays above half of that from −1.38 to −0.28 eV. Unaveraged, it is under 0.002, as in a gap or a very light band, from about −3.00 to −1.45 eV.", "The remaining notes are on the crystal's structure and ground state.", "The ground state's bands, in r²SCAN+rVV10, touch or overlap only slightly, and that functional can close a real gap."]}, "run_times": {"this_property": ["Our DFT code, r²SCAN+rVV10 single point with density of states (5 atoms, 294 k-points, 12×12×12 k-mesh for the density of states): 62 s on 4 vCPUs (Intel Xeon)."]}}